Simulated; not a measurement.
{"formula": "ZnV2Te2O10", "space_group": "P-1", "property": "electric field gradients and quadrupole couplings", "method": {"name": "r²SCAN", "program": "dft", "known_error": "In our tests on 74 crystals, 83 quadrupole couplings of various elements lay typically 10% from the measured ones, and within 25% four times in five, though small ones can be far off."}, "notes": ["The gradients are for atoms at rest. Vzz is the tensor's principal value of largest size. A coupling is the size of eQVzz/h, for the isotope's tabulated quadrupole moment Q (Stone, IAEA, INDC(NDS)-0833, 2021). A site's number counts its element's sites in the structure's order.", "Spin–orbit coupling is left out, which can move the gradients at and beside Te. In our tests it moved some heavy elements' by next to nothing, and Bi's in Bi₂Se₃ by over half.", "The remaining notes are on the crystal's structure and ground state.", "In our tests on thirteen oxides of pentavalent V, the gap in r²SCAN was from 13% narrower than the measured one to 30% wider, and more often wider."], "caution": "Some of these results are doubtful; see the notes after them.", "values": {"sites": {"Zn": {"Vzz_1e21_V_per_m2": -4.01, "asymmetry": 0.59, "isotope": "67Zn", "quadrupole_coupling_size_MHz": 11.8, "highest_NQR_line_MHz": 3.35}, "V": {"Vzz_1e21_V_per_m2": -4.87, "asymmetry": 0.56, "Vzz_axis": "towards a neighbouring O", "isotope": "51V", "quadrupole_coupling_size_MHz": 6.12, "highest_NQR_line_MHz": 1.27}, "Te": {"Vzz_1e21_V_per_m2": -47.6, "asymmetry": 0.28}, "O1": {"Vzz_1e21_V_per_m2": 3.15, "asymmetry": 0.51, "isotope": "17O", "quadrupole_coupling_size_MHz": 1.95, "highest_NQR_line_MHz": 0.559}, "O2": {"Vzz_1e21_V_per_m2": 11.0, "asymmetry": 0.28, "isotope": "17O", "quadrupole_coupling_size_MHz": 6.82, "highest_NQR_line_MHz": 2.02}, "O3": {"Vzz_1e21_V_per_m2": 9.92, "asymmetry": 0.76, "isotope": "17O", "quadrupole_coupling_size_MHz": 6.14, "highest_NQR_line_MHz": 1.69}, "O4": {"Vzz_1e21_V_per_m2": -2.67, "asymmetry": 0.71, "isotope": "17O", "quadrupole_coupling_size_MHz": 1.65, "highest_NQR_line_MHz": 0.458}, "O5": {"Vzz_1e21_V_per_m2": 8.87, "asymmetry": 0.87, "isotope": "17O", "quadrupole_coupling_size_MHz": 5.49, "highest_NQR_line_MHz": 1.48}}}, "structure": {"cell": {"a": 4.814, "b": 6.38, "c": 6.542, "alpha": 84.9, "beta": 70.12, "gamma": 72.94}, "sites": [["Zn", "1a", 0, 0, 0], ["V", "2i", 0.3583, 0.8874, 0.3679], ["Te", "2i", 0.2827, 0.4075, 0.2209], ["O", "2i", 0.0471, 0.0265, 0.2917], ["O", "2i", 0.2819, 0.6172, 0.4107], ["O", "2i", 0.2975, 0.6652, 0.9587], ["O", "2i", 0.3493, 0.157, 0.8604], ["O", "2i", 0.4065, 0.1749, 0.4238]], "relaxed_in": "r²SCAN", "starting_structure": "a calculated one from the Open Quantum Materials Database"}, "ground_state": {"method": "r²SCAN", "program": "dft", "energy_above_hull_meV_per_atom": 0, "magnetic_order": "none"}, "notes_on_the_results": {"notes": ["By Löwdin's projections, V's d orbitals hold 3.19 electrons, and dxy + dx²−y² − (dxz + dyz)/2 − dz² is −0.09, with z along the axis of Vzz. These counts move charge from anions to cations, so they compare only between sites with like neighbours, and to about 0.03 electron. A positive imbalance makes Vzz more positive, but uneven p orbitals, which aren't counted, often outweigh it.", "Where the asymmetry is near 1, Vzz's sign and axis say little."]}, "run_times": {"this_property": ["r²SCAN single point with electric field gradients (15 atoms, 240 k-points): 13 s on 16 vCPUs (AMD EPYC).", "r²SCAN single point (15 atoms, 240 k-points): 18 s on 16 vCPUs (AMD EPYC).", "Together these used 8.3 vCPU-minutes."]}}